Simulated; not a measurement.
{"formula": "Y2MnCuC", "space_group": "P4/mmm", "property": "magnetic moments under pressure", "method": {"name": "r²SCAN, from cells of slightly less and more volume with the shape and atoms relaxed, at 0 K", "program": "dft", "known_error": "In our tests of r²SCAN on three strongly magnetic metals, the net moment's fall with pressure was within 12% of the measured one in two of them, but three times too small in YFe₂, and in 29 crystals whose d ln m/d ln V was 1 or more, another meta-GGA found no magnetic order in half, and typically differed by a factor of two in the rest."}, "notes": ["The remaining notes are on the crystal's structure and ground state.", "r²SCAN can give a metal moments that are too large, or that the real one lacks, and can choose the wrong order."], "structure": {"cell": {"a": 4.913, "c": 3.872}, "sites": [["Y", "2e", 0, 0.5, 0.5], ["Mn", "1a", 0, 0, 0], ["Cu", "1c", 0.5, 0.5, 0], ["C", "1b", 0, 0, 0.5]], "relaxed_in": "r²SCAN", "starting_structure": "a calculated one from the Alexandria database"}, "values": {"log_moment_slope_with_log_volume": 0.81, "hydrostatic_bulk_modulus_GPa": 92.0}, "ground_state": {"method": "r²SCAN", "program": "dft", "energy_above_hull_meV_per_atom": 16, "magnetic_order": "antiferromagnetic"}, "notes_on_the_results": {"notes": ["With 2% less and more volume (steps of 0.02 in ln V), and the shape and atoms relaxed, in the same magnetic order, the pressure changes by +1.91 and −1.77 GPa, which is a bulk modulus of 92.0 GPa. Each 1% of volume changes a by 0.34% and c by 0.31%.", "The integral of the spin density's size, which is 0.85 μB per atom, changes by −1.63% when squeezed and by +1.59% when stretched, so d ln m/d ln V is 0.81."]}, "run_times": {"this_property": ["r²SCAN relaxation in a fixed cell, 5 runs (10 atoms, 490 k-points, spin-polarised, 1 step): 8 to 14 s each on 16 vCPUs (AMD EPYC), summing to 52 s."]}}